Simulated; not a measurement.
{"formula": "Ba3SrTa2O9", "space_group": "P6_3/m", "property": "band gap under pressure", "method": {"name": "r²SCAN, from cells of slightly less and more volume with the shape and atoms relaxed, at 0 K", "program": "dft", "known_error": "In our tests of r²SCAN on nine mostly stiff crystals without moments, the gap's dE/d ln V was on average 1.0 eV from the measured one and its dE/dP 7 meV per GPa, though a soft crystal's error per GPa can be many times that."}, "notes": ["The slopes leave out spin–orbit coupling, which can change them.", "The remaining notes are on the crystal's structure and ground state.", "In a wide-gap oxide of Ti, V, Nb, Ta, Mo or W, the gap in r²SCAN is typically 0 to 15% below the measured edge of absorption, by our tests."], "caution": "Some of these results are doubtful; see the notes after them.", "values": {"gap_slope_with_pressure_meV_per_GPa": -10.9, "gap_slope_with_log_volume_eV": 0.97, "least_direct_gap_slope_with_log_volume_eV": 0.34, "hydrostatic_bulk_modulus_GPa": 89.1}, "structure": {"cell": {"a": 6.084, "c": 15.465}, "sites": [["Ba", "2a", 0, 0, 0.25], ["Ba", "4f", "1/3", "2/3", 0.1194], ["Sr", "2b", 0, 0, 0], ["Ta", "4f", "1/3", "2/3", 0.6544], ["O", "6h", 0.4758, 0.0452, 0.25], ["O", "12i", 0.1147, 0.3551, 0.5986]], "relaxed_in": "r²SCAN", "starting_structure": "a measured one from the Crystallography Open Database"}, "ground_state": {"method": "r²SCAN", "program": "dft", "energy_above_hull_meV_per_atom": 0, "band_gap_eV": 4.67, "band_gap_with_spin_orbit_eV": 4.61, "magnetic_order": "none"}, "notes_on_the_results": {"notes": ["With 2% less and more volume (steps of 0.02 in ln V), and the shape and atoms relaxed, the pressure changes by +1.88 and −1.69 GPa, which is a bulk modulus of 89.1 GPa. Each 1% of volume changes a by 0.21% and c by 0.58%.", "The r²SCAN gap changes by −22 meV when squeezed and by +17 meV when stretched, so dE/d ln V is 0.97 eV and dE/dP is −10.9 meV per GPa.", "The least direct gap changes by −9 meV when squeezed and by +5 meV when stretched, so its dE/d ln V is 0.34 eV and its dE/dP is −3.8 meV per GPa. The two sides differ, so that slope is rough.", "A slope of under 1 eV in the volume is within the method's error, so even its sign is unsure."]}, "run_times": {"this_property": ["r²SCAN relaxation in a fixed cell, 5 runs (30 atoms, 108 k-points): from 16 s (4 steps) to 32 s (6 steps) on 16 vCPUs (AMD EPYC), summing to 1.9 min.", "r²SCAN single point with band energies, 3 runs (30 atoms, 32 k-points, bands at 26 k-points): 12 to 15 s each on 16 vCPUs (AMD EPYC), summing to 40 s.", "Together these used 41 vCPU-minutes."]}}